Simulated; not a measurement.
{"material": "amorphous SiO₂/largely crystalline HfO₂ with an oxide layer of 75% Sn and 25% Ti", "family": "dipole layers between amorphous silica and largely crystalline hafnia", "design": {"dopant": "Ti", "codopant": "Sn", "share": 75}, "added_cations_1e14_per_cm2": {"Sn": 5.44, "Ti": 1.81}, "method": "Learned potentials made this structure. NEP89 quenched the two films, and PET-MAD relaxed them, and then, with every mass set to 25 u, melted the middle of the stack at 5000 K, held it at 3200 K for 4.5 ps, cooled it to 1400 K in 9 ps and then to 100 K, and relaxed it. r²SCAN at 500 eV (PAW, Γ point, dipole correction) then relaxed it for up to 12 steps, towards 0.12 eV/Å. Atoms tagged 0 stayed where the potentials put them, and those tagged 2 moved as one body. The undoped stacks' and crystalline oxides' values were calculated beforehand in the DFT code, with the same PAW files. A threshold shift is the vacuum step of a blank, which is the same stack with a layer of HfO₂, less this stack's.", "check_against_measurements": "This method missed its check: for six elements, differences between mean shifts were 0.32 V off, where 0.25 was allowed and predicting no change gives 0.44. That supports a large change's direction, and not its size. The other quantities are unchecked. No measured shift was compared for Sn. Measured with Ti alone, in other stacks: about +0.25 V for 1 nm of its oxide (Maeng et al., Applied Physics Letters 96, 082905, 2010).", "limits": "There is no silicon channel, gate metal or fixed charge, and the layer was put at the interface by hand. The potentials have no explicit long-range electrostatics. PET-MAD's energies favour large dipoles more than r²SCAN's do, so it probably exaggerates differences between layers. The slab's free faces can set its gap. The melt's height is fixed by an assumed volume for each oxide, which the added thickness mostly repeats.", "note": "This is one small glass. Its step scatters from glass to glass by 0.6 to 1.2 V, depending on the layer, so only the mean of many is a prediction. A state's shares are as the DFT code divides it among the atoms, and another division would give other shares.", "zero_of_the_shifts": "The blank only adds HfO₂ to HfO₂, which should shift nothing, yet its vacuum step lies 0.26 ± 0.05 V from that of the stack with no layer, for an unknown cause. So the zero of these shifts is unsure by about that much, and those from the blank were mostly more negative than the measured ones. This layer's mean shift is negative from the blank and positive from the stack with no layer, so the calculation doesn't show which way it moves a threshold.", "threshold_shift_of_all_cells_V": {"mean": -0.177, "standard_error": 0.064, "cells": 120, "mean_from_the_stack_with_no_layer": 0.059}, "r2SCAN": {"vacuum_step_hafnia_less_silica_eV": -0.8, "slab_gap_eV": 2.325, "highest_filled_state_shares": {"Si": 0.0, "O": 0.95, "Hf": 0.05, "Ti": 0.0, "Sn": 0.0}, "lowest_empty_state_shares": {"Si": 0.01, "O": 0.23, "Hf": 0.0, "Ti": 0.68, "Sn": 0.08}, "threshold_shift_V": -0.467, "largest_force_left_eV_per_angstrom": 0.108, "dopants": {"Sn": {"effective_coordination_number": 5.05, "oxygen_bond_angstrom": 2.032, "share_of_its_oxygens_on_Si": 0.29, "share_of_its_oxygens_on_Hf": 0.58}, "Ti": {"effective_coordination_number": 4.03, "oxygen_bond_angstrom": 1.853, "share_of_its_oxygens_on_Si": 0.44, "share_of_its_oxygens_on_Hf": 0.33}}, "Si_O_Si_bridges": 42, "oxygens_on_one_Si": 12, "O_O_bonds": 0}, "structure_from_the_learned_potentials": {"cell_angstrom": [10.5, 10.5, 29.0], "elements": "Si O Si O O O O O O Si O O Si O O O Si O O O Si O O O Si O O O O O Si O Si Si Si Si Si Si O O O O O Si Si O O O Si O O Si O Si Si O O Si O Si O O O O Si O O O O O Si O O O O Hf O O O O Hf O O Hf O Hf Hf O O O O O Hf O Hf O Hf O Hf Hf Hf O Hf O Hf O Hf O Hf O O Hf O O Hf O Hf O O O O O O Hf Hf Hf Hf O O O O Hf O O O O O O O O O Hf O O O O Ti Sn O O Sn O Sn O O Sn O O Ti O Sn Sn O O O O O O", "tags": "110101100111101110000000111110101111000111001001001010011001101110010001122221121222121211112112111212122211222112112211121112211222222211112212111111111111111111111111", "positions_angstrom": [[8.352, 4.753, 11.961], [7.422, 2.764, 16.264], [9.562, 9.841, 6.391], [2.767, 7.009, 11.995], [8.583, 8.67, 5.783], [10.188, 0.003, 13.651], [1.461, 2.813, 9.727], [3.155, 3.699, 7.946], [9.185, 4.072, 5.686], [2.4, 5.753, 10.951], [3.903, 0.884, 9.134], [5.685, 0.581, 14.773], [7.457, 7.191, 9.454], [2.905, 9.26, 7.679], [4.445, 8.925, 9.851], [7.921, 4.093, 13.41], [3.292, 9.852, 9.163], [1.441, 1.63, 7.382], [7.373, 2.01, 5.866], [2.531, 6.176, 7.396], [7.741, 3.559, 6.317], [5.068, 5.57, 7.676], [2.299, 7.861, 5.456], [6.284, 1.317, 8.137], [2.022, 2.806, 11.261], [2.082, 9.655, 10.288], [6.931, 5.645, 9.327], [4.096, 2.788, 14.023], [6.16, 0.364, 10.382], [8.574, 0.166, 7.408], [5.698, 9.368, 10.801], [7.752, 3.458, 7.973], [6.114, 0.343, 13.216], [7.101, 4.006, 9.392], [4.656, 2.868, 12.519], [5.429, 1.473, 9.441], [7.122, 0.737, 6.881], [2.515, 6.272, 5.778], [0.587, 4.054, 7.402], [3.58, 2.343, 11.404], [5.074, 4.396, 12.211], [3.525, 5.57, 9.814], [2.121, 0.061, 5.478], [1.067, 1.28, 5.813], [10.158, 6.696, 10.881], [4.037, 5.784, 5.302], [10.129, 0.573, 5.478], [9.041, 8.261, 14.33], [3.575, 5.255, 8.23], [0.416, 9.106, 6.903], [8.097, 3.78, 10.674], [7.108, 8.424, 6.482], [7.388, 6.061, 11.997], [5.492, 5.781, 6.116], [1.964, 9.177, 6.353], [9.047, 7.067, 9.799], [5.42, 7.271, 13.734], [1.657, 3.068, 8.118], [7.347, 8.009, 8.041], [0.544, 1.402, 13.697], [6.77, 8.197, 10.542], [6.373, 9.893, 6.323], [1.097, 6.364, 10.178], [2.045, 4.386, 11.727], [8.774, 9.855, 14.223], [0.985, 2.749, 5.104], [1.237, 5.369, 5.23], [5.749, 3.076, 9.731], [6.233, 7.219, 5.85], [6.572, 4.59, 5.789], [0.334, 4.105, 5.801], [0.041, 8.05, 11.75], [10.433, 3.468, 16.666], [2.289, 8.249, 22.076], [0.526, 3.315, 23.891], [4.038, 7.135, 22.362], [5.784, 5.728, 21.877], [0.434, 1.654, 20.24], [2.912, 4.688, 17.99], [7.542, 0.508, 23.828], [5.672, 0.191, 19.708], [4.034, 3.319, 23.889], [0.532, 0.506, 23.834], [4.032, 1.884, 22.364], [7.738, 7.633, 16.626], [0.538, 7.132, 22.369], [9.313, 0.228, 19.761], [7.53, 3.318, 23.887], [6.0, 4.19, 18.613], [4.969, 6.659, 17.782], [0.549, 8.324, 16.164], [2.12, 9.882, 17.69], [9.28, 4.468, 23.464], [9.458, 9.425, 18.124], [7.457, 2.722, 18.439], [2.276, 0.472, 21.879], [0.308, 2.967, 18.503], [2.207, 2.071, 18.457], [9.053, 3.669, 15.305], [2.28, 4.467, 23.464], [2.229, 0.444, 19.715], [5.782, 3.0, 22.069], [7.601, 9.406, 17.31], [4.03, 5.759, 23.83], [0.528, 1.882, 22.362], [4.044, 8.567, 23.891], [4.187, 5.237, 16.513], [0.582, 7.0, 20.233], [5.783, 4.469, 23.458], [7.538, 8.568, 23.889], [5.788, 8.252, 22.067], [5.634, 5.822, 19.739], [9.885, 6.727, 17.904], [9.281, 5.728, 21.883], [2.392, 5.738, 19.728], [8.311, 10.355, 15.702], [9.291, 9.72, 23.46], [9.291, 8.25, 22.075], [5.624, 9.507, 17.798], [7.49, 1.729, 20.239], [3.871, 9.651, 19.622], [0.543, 8.564, 23.896], [8.831, 4.09, 18.922], [4.062, 3.024, 18.743], [9.431, 5.829, 19.661], [7.533, 1.884, 22.358], [5.791, 9.717, 23.459], [7.521, 6.577, 20.108], [4.025, 1.603, 20.27], [5.785, 0.475, 21.877], [7.529, 5.76, 23.836], [7.538, 7.135, 22.363], [4.035, 0.508, 23.832], [2.279, 2.996, 22.079], [9.286, 0.474, 21.872], [2.274, 5.724, 21.881], [0.657, 9.661, 19.9], [2.34, 7.284, 18.284], [4.066, 6.99, 20.268], [5.686, 1.613, 18.296], [0.532, 5.757, 23.841], [2.289, 9.717, 23.464], [7.47, 9.799, 19.488], [9.28, 3.002, 22.07], [9.842, 5.4, 11.806], [4.014, 4.444, 20.19], [1.712, 8.628, 11.759], [3.561, 7.569, 14.098], [9.214, 1.579, 18.263], [2.226, 9.011, 13.537], [0.615, 8.309, 18.339], [10.077, 2.608, 14.053], [3.922, 8.485, 17.891], [5.934, 1.826, 12.524], [0.71, 4.543, 19.662], [1.804, 9.776, 15.631], [1.189, 1.804, 12.237], [3.552, 8.753, 15.796], [9.361, 7.256, 15.865], [4.306, 3.162, 16.695], [5.567, 2.504, 15.359], [6.174, 5.484, 13.436], [5.786, 4.693, 15.228], [1.657, 1.062, 14.866], [3.056, 5.999, 15.135], [9.295, 5.622, 15.246], [5.264, 9.678, 12.375], [7.648, 10.329, 13.148]]}, "structure_after_r2SCAN": {"cell_angstrom": [10.5, 10.5, 29.0], "elements": "Si O Si O O O O O O Si O O Si O O O Si O O O Si O O O Si O O O O O Si O Si Si Si Si Si Si O O O O O Si Si O O O Si O O Si O Si Si O O Si O Si O O O O Si O O O O O Si O O O O Hf O O O O Hf O O Hf O Hf Hf O O O O O Hf O Hf O Hf O Hf Hf Hf O Hf O Hf O Hf O Hf O O Hf O O Hf O Hf O O O O O O Hf Hf Hf Hf O O O O Hf O O O O O O O O O Hf O O O O Ti Sn O O Sn O Sn O O Sn O O Ti O Sn Sn O O O O O O", "tags": "110101100111101110000000111110101111000111001001001010011001101110010001122221121222121211112112111212122211222112112211121112211222222211112212111111111111111111111111", "positions_angstrom": [[8.333, 4.788, 11.893], [7.309, 2.927, 16.104], [9.562, 9.841, 6.391], [2.803, 7.115, 11.939], [8.583, 8.67, 5.783], [10.144, 0.102, 13.484], [1.401, 2.886, 9.707], [3.155, 3.699, 7.946], [9.185, 4.072, 5.686], [2.406, 5.846, 10.939], [3.88, 0.912, 9.094], [5.635, 0.737, 14.698], [7.43, 7.211, 9.466], [2.905, 9.26, 7.679], [4.37, 8.963, 9.884], [7.822, 4.132, 13.306], [3.248, 9.891, 9.149], [1.441, 1.63, 7.382], [7.373, 2.01, 5.866], [2.531, 6.176, 7.396], [7.741, 3.559, 6.317], [5.068, 5.57, 7.676], [2.299, 7.861, 5.456], [6.284, 1.317, 8.137], [1.996, 2.916, 11.218], [1.988, 9.728, 10.205], [6.917, 5.664, 9.302], [4.021, 2.898, 13.886], [6.116, 0.385, 10.365], [8.574, 0.166, 7.408], [5.641, 9.402, 10.803], [7.752, 3.458, 7.973], [6.054, 0.482, 13.14], [7.082, 4.028, 9.365], [4.626, 3.0, 12.404], [5.401, 1.499, 9.417], [7.122, 0.737, 6.881], [2.515, 6.272, 5.778], [0.587, 4.054, 7.402], [3.556, 2.47, 11.288], [5.055, 4.525, 12.108], [3.511, 5.611, 9.797], [2.121, 0.061, 5.478], [1.067, 1.28, 5.813], [10.131, 6.745, 10.883], [4.037, 5.784, 5.302], [10.129, 0.573, 5.478], [8.915, 8.388, 14.147], [3.575, 5.255, 8.23], [0.416, 9.106, 6.903], [8.094, 3.799, 10.623], [7.108, 8.424, 6.482], [7.406, 6.124, 11.906], [5.492, 5.781, 6.116], [1.964, 9.177, 6.353], [9.025, 7.106, 9.792], [5.478, 7.424, 13.641], [1.657, 3.068, 8.118], [7.347, 8.009, 8.041], [0.464, 1.522, 13.577], [6.703, 8.223, 10.53], [6.373, 9.893, 6.323], [1.096, 6.487, 10.188], [2.014, 4.486, 11.706], [8.72, 9.987, 14.052], [0.985, 2.749, 5.104], [1.237, 5.369, 5.23], [5.726, 3.104, 9.69], [6.233, 7.219, 5.85], [6.572, 4.59, 5.789], [0.334, 4.105, 5.801], [-0.016, 8.09, 11.767], [10.364, 3.7, 16.465], [2.117, 8.562, 21.863], [0.354, 3.628, 23.678], [3.866, 7.448, 22.15], [5.612, 6.042, 21.664], [0.267, 1.942, 20.035], [2.748, 4.957, 17.785], [7.37, 0.821, 23.615], [5.512, 0.481, 19.514], [3.862, 3.632, 23.676], [0.36, 0.819, 23.621], [3.86, 2.197, 22.152], [7.575, 7.896, 16.451], [0.366, 7.445, 22.156], [9.164, 0.503, 19.572], [7.358, 3.631, 23.674], [5.832, 4.461, 18.394], [4.819, 6.9, 17.579], [0.388, 8.536, 15.99], [1.978, 10.12, 17.51], [9.108, 4.781, 23.251], [9.274, 9.641, 17.98], [7.295, 2.994, 18.255], [2.104, 0.785, 21.666], [0.15, 3.243, 18.322], [2.044, 2.346, 18.268], [8.946, 3.797, 15.157], [2.108, 4.78, 23.251], [2.068, 0.724, 19.514], [5.61, 3.313, 21.856], [7.454, 9.673, 17.116], [3.858, 6.072, 23.618], [0.356, 2.195, 22.149], [3.872, 8.88, 23.678], [4.059, 5.465, 16.325], [0.397, 7.295, 20.01], [5.611, 4.782, 23.245], [7.366, 8.881, 23.676], [5.616, 8.565, 21.855], [5.472, 6.098, 19.528], [9.733, 6.954, 17.694], [9.109, 6.041, 21.67], [2.221, 6.007, 19.517], [8.29, 10.542, 15.516], [9.119, 10.033, 23.247], [9.119, 8.563, 21.863], [5.477, 9.741, 17.653], [7.3, 2.04, 20.035], [3.709, 9.942, 19.448], [0.371, 8.878, 23.684], [8.676, 4.368, 18.687], [3.897, 3.299, 18.548], [9.25, 6.094, 19.464], [7.361, 2.197, 22.145], [5.619, 10.03, 23.246], [7.354, 6.857, 19.892], [3.869, 1.895, 20.06], [5.613, 0.788, 21.664], [7.357, 6.073, 23.623], [7.366, 7.448, 22.15], [3.862, 0.821, 23.62], [2.107, 3.309, 21.866], [9.114, 0.788, 21.66], [2.102, 6.037, 21.668], [0.497, 9.952, 19.698], [2.174, 7.539, 18.084], [3.911, 7.298, 20.028], [5.522, 1.872, 18.06], [0.36, 6.07, 23.628], [2.117, 10.03, 23.252], [7.311, 10.107, 19.304], [9.108, 3.315, 21.858], [9.835, 5.417, 11.765], [3.848, 4.742, 19.985], [1.657, 8.672, 11.665], [3.636, 7.836, 13.964], [9.058, 1.839, 18.068], [2.206, 9.165, 13.378], [0.445, 8.555, 18.163], [9.965, 2.705, 13.906], [3.786, 8.711, 17.777], [5.88, 1.939, 12.412], [0.54, 4.826, 19.482], [1.699, 9.921, 15.479], [1.167, 1.904, 12.156], [3.485, 8.977, 15.661], [9.185, 7.416, 15.716], [4.106, 3.383, 16.503], [5.435, 2.666, 15.272], [6.159, 5.608, 13.338], [5.682, 4.845, 15.108], [1.563, 1.211, 14.754], [3.008, 6.257, 14.91], [9.0, 5.775, 15.108], [5.182, 9.769, 12.367], [7.58, 10.473, 12.997]]}, "run_times": ["melt and quench of 2 cells with the learned potential PET-MAD, 64 runs (168 atoms): 2,033 to 5,583 s each on 4 vCPUs (AMD EPYC, Intel Xeon).", "r²SCAN relaxation, 127 runs (168 atoms): 109 to 1,089 s each on 16 vCPUs (AMD EPYC, Intel Xeon).", "HSE06 single point, 3 runs (168 atoms): 490 to 1,494 s each on 16 vCPUs (AMD EPYC, Intel Xeon)."]}